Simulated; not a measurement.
{"formula": "InAsS4", "space_group": "I-4", "property": "Seebeck coefficient against doping and temperature", "of": {"carriers": "electrons"}, "method": {"name": "Boltzmann equation at a constant relaxation time, on r²SCAN's bands with spin–orbit coupling and without rVV10", "program": "The DFT code and BoltzTraP2 26.3.1", "known_error": "In our only tests with gaps over 1 eV in r²SCAN, on three oxides and TiCoSb, whose gaps reach 2.2 eV, it fell short of all 14 measured coefficients, typically by a third."}, "notes": ["BoltzTraP2 interpolated the bands from 263 k-points that symmetry leaves distinct, and misses further points near the edges by about 2 meV.", "Each mass is that of one parabolic band with as many electrons and the same conductivity or Seebeck coefficient.", "The values without an axis are for grains of all orientations side by side.", "While one sign of carrier conducts, the coefficient depends on how the relaxation time changes with energy, and not on its length. The second set of values has scattering in proportion to the density of states, which in doped crystals missed measurements by more, nearly always falling short, and sometimes had the wrong sign.", "The highest power factor is sought among the dopings of 10¹⁷ to 10²¹ per cm³ that give the coefficient the carriers' own sign, and leave the Fermi level within 0.5 eV of the gap.", "Doping only moves the Fermi level in the static crystal's bands, which is crude at 10²¹ per cm³. Phonon drag and polarons are left out, and whether the crystal can be so doped or so heated isn't calculated.", "The remaining notes are on the crystal's structure and ground state.", "The gap in r²SCAN+rVV10 is typically 20 to 30% too narrow, by our tests."], "values": {"net_doping_per_cm3": [1e+18, 1e+19, 1e+20, 1e+21], "seebeck_coefficient_microvolt_per_K": {"300 K": [-474, -279, -110, -29], "600 K": [-566, -369, -184, -69], "900 K": [-630, -433, -243, -104]}, "seebeck_coefficient_with_scattering_by_density_of_states_microvolt_per_K": {"300 K": [-420, -228, -72, 17], "600 K": [-508, -312, -128, 10], "900 K": [-562, -364, -173, -13]}, "seebeck_coefficient_by_axis_microvolt_per_K": {"a": {"300 K": [-473, -278, -110, -28], "600 K": [-566, -368, -183, -72], "900 K": [-631, -433, -244, -109]}, "c": {"300 K": [-474, -279, -111, -30], "600 K": [-568, -371, -185, -66], "900 K": [-630, -433, -242, -98]}}, "conductivity_over_relaxation_time_1e18_per_ohm_m_s": {"300 K": [0.032, 0.32, 3.0, 19], "600 K": [0.029, 0.29, 2.7, 17], "900 K": [0.024, 0.24, 2.3, 15]}, "conductivity_over_relaxation_time_by_axis_1e18_per_ohm_m_s": {"a": {"300 K": [0.028, 0.27, 2.6, 16], "600 K": [0.025, 0.25, 2.3, 15], "900 K": [0.021, 0.21, 2.0, 13]}, "c": {"300 K": [0.04, 0.4, 3.8, 25], "600 K": [0.036, 0.36, 3.5, 23], "900 K": [0.031, 0.3, 2.9, 19]}}, "fermi_level_above_the_conduction_band_bottom_eV": {"300 K": [-0.08, -0.01, 0.08, 0.33], "600 K": [-0.21, -0.09, 0.05, 0.3], "900 K": [-0.38, -0.2, -0.01, 0.25]}, "conductivity_mass_in_electron_masses": {"300 K": [0.89, 0.89, 0.94, 1.5], "600 K": [0.98, 0.99, 1.0, 1.6], "900 K": [1.2, 1.2, 1.2, 1.9]}, "seebeck_mass_in_electron_masses": {"300 K": [0.86, 0.86, 0.87, 0.97], "600 K": [0.88, 0.88, 0.9, 1.2], "900 K": [0.96, 0.97, 0.99, 1.3]}, "highest_power_factor_over_relaxation_time_1e10_W_per_m_K2_s": {"300 K": 3.7, "600 K": 9.6, "900 K": 17}, "doping_at_that_power_factor_per_cm3": {"300 K": 7e+19, "600 K": 2e+20, "900 K": 5e+20}, "seebeck_coefficient_at_that_power_factor_microvolt_per_K": {"300 K": -136, "600 K": -144, "900 K": -139}, "gap_of_these_bands_eV": 2.16}, "structure": {"cell": {"a": 5.703, "c": 9.33}, "sites": [["In", "2a", 0, 0, 0], ["As", "2c", 0, 0.5, 0.25], ["S", "8g", 0.2063, 0.2518, 0.3744]], "relaxed_in": "r²SCAN+rVV10", "starting_structure": "a calculated one from the Alexandria database"}, "ground_state": {"method": "r²SCAN+rVV10", "program": "dft", "energy_above_hull_meV_per_atom": 84, "magnetic_order": "none"}, "notes_on_the_results": {"notes": ["The bands have a gap of 2.16 eV, against a gap of 2.16 eV without spin–orbit coupling.", "Within 0.3 eV of their bottom, the conduction bands have minima at the zone-boundary point k = (0, 0, 1) (one valley). Here k is in the reciprocal axes of the conventional cell. Valleys with a barrier of under 15 meV between them count as one."]}, "run_times": {"this_property": ["r²SCAN single point, 2 runs (6 atoms): 6 s (4×4×4 k-mesh) and 8 s (245 k-points) on 4 vCPUs.", "r²SCAN single point with band energies, 2 runs (6 atoms, 4×4×4 k-mesh): 6 s (bands at 18 k-points) and 12 s (bands at 81 k-points) on 4 vCPUs (Intel Xeon 6975P-C).", "r²SCAN+SOC single point with band energies, 3 runs (6 atoms, 4×4×4 k-mesh): from 7 s (bands at 31 k-points) to 23 s (bands at 233 k-points) on 16 vCPUs (AMD EPYC), summing to 38 s.", "BoltzTraP2, band interpolation and Boltzmann transport (6 atoms, 14 bands, 263 irreducible k-points): 7 s on 4 vCPUs (AMD EPYC).", "BoltzTraP2, band interpolation and search for valleys (6 atoms, 14 bands, 263 irreducible k-points): 4 s on 4 vCPUs (AMD EPYC).", "Together these used 13 vCPU-minutes."]}}